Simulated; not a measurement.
{"formula": "LaIrGe", "space_group": "Pnma", "property": "optical response and colour of a metal", "method": {"name": "r²SCAN", "program": "dft", "known_error": "In our tests on 21 metals, its reflectance near 633 nm missed the measured one by 4 percentage points in the median, but by 19 to 28 in copper, TiN and AuAl₂, and in an earlier test by 38 in VN."}, "notes": ["The spectrum is that of independent particles, without local fields or spin–orbit coupling. The free electrons' damping isn't calculated, but taken as 0.1 eV. The transitions between bands are smeared by 0.1 eV, and their lifetimes, which would smooth peaks and dips, are left out.", "A reflectance is a flat surface's at normal incidence, and the colour is that of its mirror reflection in daylight. They and ε are means over polarisations. The film is free-standing and has that mean ε, and the sunlight is AM1.5G. The sphere is far smaller than the wavelength, and a value for a range is a mean over photon energy.", "r²SCAN misplaces the f levels of La, so the transitions from or to them are unreliable.", "The lowest plasmon is taken as the first energy at which ε₁ rises through zero with an ε₂ under 2, or under 5 if that zero is sharp. The strongest peak of energy loss can lie far higher. Over 8 eV ε₁ often grazes zero, so the plasmon can be many eV wide, and another zero could have counted. Its energy hasn't been tested against measurement."], "caution": "The crystal's structure or ground state is in some doubt; see the notes after the results.", "values": {"unscreened_plasma_energy_of_free_electrons_eV": 3.24, "least_unscreened_plasma_energy_over_polarisations_eV": 3.06, "polarisation_of_plasmon_and_onset": "along b", "lowest_plasmon_eV": 14.66, "interband_onset_eV": null, "reflectance_percent": {"450 nm": 46, "550 nm": 45, "633 nm": 46, "650 nm": 47}, "permittivity_at_633_nm": {"ε1": 1.6, "ε2": 14}, "interband_ε2": {"0.5 eV": 63, "0.75 eV": 60, "1 eV": 49, "1.25 eV": 29, "1.5 eV": 17, "2 eV": 14, "3 eV": 11, "5 eV": 12}, "colour_CIELAB": {"L*": 73, "a*": 1, "b*": 0, "C*": 1}, "sunlight_absorbed_by_an_opaque_piece_percent": 44, "daylight_through_a_10_nm_film_percent": 31, "width_of_hyperbolic_range_eV": 0.0, "absorption_of_a_small_sphere_in_water_um2_per_um3": {"400 to 700 nm": 16, "700 to 1350 nm": 6.4}, "mean_interband_ε2_from_800_to_2500_nm": 43}, "structure": {"cell": {"a": 7.363, "b": 4.55, "c": 7.445}, "sites": [["La", "4c", 0.0245, 0.25, 0.1905], ["Ir", "4c", 0.3045, 0.25, 0.9051], ["Ge", "4c", 0.1702, 0.25, 0.5835]], "relaxed_in": "r²SCAN", "starting_structure": "a calculated one from the Alexandria database"}, "ground_state": {"method": "r²SCAN", "program": "dft", "energy_above_hull_meV_per_atom": 56, "magnetic_order": "none"}, "notes_on_the_results": {"notes": ["The free electrons' plasma energy is 3.24 eV (3.1 along a, 3.6 along b and 3.1 along c). The plasmon is given for light polarised along b, where the crystal conducts best. That polarisation's ε₁ first rises through zero at 1.96 eV, but with an ε₂ of 12 that is too damped to count as a plasmon. The lowest zero that is sharp, or has little loss, is the plasmon at 14.66 eV.", "For light polarised along b, the ε₂ of the transitions between bands is already over 1 at 0.3 eV, the lowest energy that is looked at, so no onset is given. A clear window, in which it stays under 1 just above the plasmon, is looked for only where the plasmon lies under 5 eV.", "The absorption of a small sphere of it in water has no strong, clear peak between 0.5 and 5 eV, but rises to 39 μm² per μm³ by 5 eV. The sphere's plasmon needs ε₁ near −3.5 and a small ε₂.", "From 0.41 eV to 0.90 eV, ε₁ is negative for one polarisation and positive for another, and that is the widest of several such stretches. But to count as hyperbolic it has to be larger in size than ε₂ in both, and no such range is 0.05 eV wide. Within that stretch it comes nearest at 0.49 eV, where ε is 14 + 74i along a, −14 + 70i along b and 8.8 + 69i along c.", "The remaining notes are on the crystal's structure and ground state.", "The crystal lies 56 meV per atom above another structure of this formula, one built by analogy with a form of LaIrSi, in space group P2_13.", "Another structure of this formula, one from the Materials Project in space group I4_1md, lies 50 meV per atom below the crystal."]}, "run_times": {"this_property": ["r²SCAN single point with independent-particle optics (12 atoms, 240 k-points, 120-point k-mesh for the optics, 226 bands, k·p interpolation between the k-points): 3.0 min on 4 vCPUs (Intel Xeon)."]}}